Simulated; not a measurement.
{"formula": "Cu2TeS3", "space_group": "Cc", "property": "surface energy and band edges", "of": {"face": "(1 1 0)", "terminations": ["S, with Te at 0.21 Å and CuS at 0.63 Å beneath it as cut", "Te, with S at 0.24 Å and Cu at 0.72 Å beneath it as cut"]}, "method": {"name": "r²SCAN on a slab, with HSE06 for the band edges that are marked so", "program": "dft", "known_error": "In our tests on ten faces, ionisation energies were on average 0.4 eV off in HSE06 and 0.8 in r²SCAN, and up to 1.1 and 1.7 too low (MgO), and seven faces' affinities 0.3 and 0.4 eV off on average, and up to 0.9 and 1.2; the surface energy is untested."}, "notes": ["The band edges given are the crystal's own.", "The surface stress is rough: in our test on one face of a metal, it went from 0.8 to 1.9 N/m with the mesh and the thickness.", "The cut breaks 4.4 Cu–S (2.30 to 2.33 Å) and 4.4 Te–S (2.39 to 2.44 Å) bonds per nm², for the two new faces together.", "The slab's two sides differ, so its energy and stress are their means, and any pair of numbers is in the order of the terminations.", "The slab is bare and stoichiometric. A learned potential (PET-OMat) chose its cut and starting positions, from which r²SCAN relaxed it, with its middle held. A reconstruction may have been missed.", "The values leave out spin–orbit coupling.", "The remaining notes are on the crystal's structure and ground state.", "r²SCAN puts Cu's and Ag's filled d levels too high, so such a compound's gap is typically 0.6 to 1.1 eV too narrow, and can close."], "caution": "Some of these results are doubtful; see the notes after them.", "values": {"mean_surface_energy_J_per_m2": 0.3, "ionisation_energy_eV": [5.11, 5.17], "electron_affinity_eV": [4.26, 4.33], "ionisation_energy_hse06_eV": [5.67, 5.52], "electron_affinity_hse06_eV": [4.13, 3.97], "work_function_eV": [5.06, 5.13], "mean_tensile_surface_stress_averaged_over_directions_N_per_m": 0.6, "outer_atoms_move_out_from_slab_middle_A": [{"S": 0.26}, {"Te": 0.13}]}, "structure": {"cell": {"a": 6.412, "b": 10.98, "c": 7.232, "beta": 108.11}, "sites": [["Cu", "4a", 0, 0.0588, 0], ["Cu", "4a", 0.0409, 0.2603, 0.5118], ["Te", "4a", 0.0145, 0.3691, 0.975], ["S", "4a", 0.3651, 0.058, 0.04], ["S", "4a", 0.4012, 0.3977, 0.1589], ["S", "4a", 0.4087, 0.281, 0.6783]], "relaxed_in": "r²SCAN", "starting_structure": "a calculated one from the Alexandria database", "slab": {"atoms": 36, "thickness_A": 16.0, "surface_cell": {"a": 6.36, "b": 7.23, "gamma": 99.0}}}, "ground_state": {"method": "r²SCAN", "program": "dft", "energy_above_hull_meV_per_atom": 57, "magnetic_order": "none"}, "notes_on_the_results": {"notes": ["The slab has no gap, because its faces have states of their own or charge passes between them. Moments or a larger reconstruction could open a gap and lower the energy.", "HSE06 was run on a mesh that is coarse for a slab with no gap, so its band edges are less sure.", "Another cut of this face, which the learned potential puts about as low or lower, wasn't calculated to the end or failed a check."]}, "run_times": {"this_property": ["The learned potential PET-OMat, first guess at the structure, which DFT may not use (12 atoms): 9 s on 4 vCPUs (AMD EPYC).", "The learned potential PET-OMat, screening and relaxations of candidate slabs, 4 runs (at most 128 atoms): from 57 s (1 face) to 5.8 min (14 faces) on 16 vCPUs, summing to 9.6 min.", "r²SCAN single point, 29 runs: from 11 s (36 atoms, 6 k-points, cell with vacuum) to 8.5 min (120 atoms, 36 k-points, cell with vacuum) on 16 vCPUs (AMD EPYC), summing to 53 min.", "r²SCAN single point, 5 runs: from 22 s (12 atoms, 5×5×5 k-mesh) to 48 s (12 atoms, 160 k-points) on 4 vCPUs (AMD EPYC), summing to 2.7 min.", "r²SCAN relaxation in a fixed cell, 10 runs (cell with vacuum): from 28 s (24 atoms, 16 k-points, 7 steps) to 11 min (120 atoms, 18 k-points, 7 steps) on 16 vCPUs, summing to 29 min.", "r²SCAN single point with band energies, 3 runs (cell with vacuum): from 44 s (36 atoms, 20 k-points, bands at 20 k-points) to 12 min (120 atoms, 36 k-points, bands at 17 k-points) on 16 vCPUs (AMD EPYC), summing to 15 min.", "r²SCAN single point with band energies, 2 runs (12 atoms, bands at 1 k-point): 15 s (63 k-points) and 20 s (100 k-points) on 4 vCPUs (AMD EPYC).", "HSE06 single point with band energies (12 atoms, 63 k-points, bands at 5 k-points): 31 s on 16 vCPUs (AMD EPYC).", "HSE06 single point, 4 runs (cell with vacuum): from 57 s (24 atoms, 9 k-points) to 19 min (72 atoms, 8 k-points) on 16 vCPUs (AMD EPYC), summing to 23 min.", "Together these used 35 vCPU-hours.", "These runs were for 7 cuts of its faces together."]}}